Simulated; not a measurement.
{"formula": "TlPbI3", "space_group": "Cmcm", "property": "surface energy and band edges", "of": {"face": "(0 0 1)", "terminations": ["TlI, with I at 2.26 Å beneath it as cut", "I, with Pb at 0.69 Å beneath it as cut"]}, "method": {"name": "r²SCAN+rVV10 on a slab, with HSE06 for the band edges that are marked so", "program": "dft", "known_error": "We haven't tested such a face's values against measurement."}, "notes": ["The slab's two sides differ, so its energy and stress are their means, and any pair of numbers is in the order of the terminations.", "The slab is bare and stoichiometric. A learned potential (PET-OMat) chose its cut and starting positions, from which r²SCAN+rVV10 relaxed it, with its middle held. A reconstruction may have been missed.", "The remaining notes are on the crystal's structure and ground state.", "Without spin–orbit coupling, the gap in r²SCAN+rVV10 of a halide of Tl or Pb is typically about 10% too narrow.", "With spin–orbit coupling a gap in r²SCAN+rVV10 is usually too narrow, so it needn't be nearer the real one than the gap without."], "values": {"mean_surface_energy_J_per_m2": 0.22, "ionisation_energy_eV": null, "electron_affinity_eV": null, "mean_tensile_surface_stress_averaged_over_directions_N_per_m": -0.1, "outer_atoms_move_out_from_slab_middle_A": [{"Tl": -0.45, "I": 0.14}, {"I": -0.13}]}, "structure": {"cell": {"a": 4.617, "b": 14.915, "c": 11.796}, "sites": [["Tl", "4c", 0, 0.2473, 0.25], ["Pb", "4a", 0, 0, 0], ["I", "4c", 0, 0.919, 0.25], ["I", "8f", 0, 0.356, 0.5583]], "relaxed_in": "r²SCAN+rVV10", "starting_structure": "a measured one from the Crystallography Open Database", "slab": {"atoms": 20, "thickness_A": 23.6, "surface_cell": {"a": 4.62, "b": 7.81, "gamma": 72.8}}}, "ground_state": {"method": "r²SCAN+rVV10", "program": "dft", "energy_above_hull_meV_per_atom": 0, "magnetic_order": "none"}, "notes_on_the_results": {"notes": ["Once relaxed, the slab seems to have an electric field inside, which tilts its levels from one face to the other. So its levels are unreliable, and aren't given as values.", "The cut breaks 5.8 Tl–I (3.58 Å) and 2.9 Pb–I (3.19 Å) bonds per nm², besides 2.9 Tl–I (3.98 Å) contacts, for the two new faces together.", "The values leave out spin–orbit coupling, which takes the crystal's gap from 2.44 to 1.65 eV, and can move both band edges.", "Another cut of this face gives 0.24 J/m².", "The remaining notes are on the crystal's structure and ground state.", "An estimate puts this formula's other structure higher. It rests on a stored DFT result in the DFT code's r²SCAN, shifted by a fit to the scale of the DFT code's r²SCAN+rVV10. Only the shift depends on a structure that a learned potential relaxed."]}, "run_times": {"this_property": ["The learned potential PET-OMat, first guess at the structure, which DFT may not use (10 atoms): 10 s on 4 vCPUs (AMD EPYC).", "The learned potential PET-OMat, screening and relaxations of candidate slabs, 3 runs (at most 128 atoms): from 35 s (1 face) to 5.3 min (14 faces) on 16 vCPUs, summing to 7.1 min.", "r²SCAN+rVV10 relaxation in a fixed cell, 10 runs (cell with vacuum): from 14 s (10 atoms, 16 k-points, 6 steps) to 1.9 min (40 atoms, 8 k-points, 5 steps) on 16 vCPUs, summing to 7.0 min.", "r²SCAN+rVV10 single point, 10 runs: from 8 s (20 atoms, 24 k-points) to 51 s (60 atoms, 6 k-points, cell with vacuum) on 16 vCPUs, summing to 4.3 min.", "r²SCAN+rVV10 single point, 11 runs: from 12 s (10 atoms, 45 k-points) to 50 s (20 atoms, 10 k-points, cell with vacuum) on 4 vCPUs (AMD EPYC), summing to 4.5 min.", "r²SCAN+rVV10 single point with band energies, 5 runs (cell with vacuum): from 43 s (30 atoms, 10 k-points, bands at 18 k-points) to 2.0 min (40 atoms, 10 k-points, bands at 18 k-points) on 16 vCPUs, summing to 6.5 min.", "r²SCAN+rVV10 single point with band energies (10 atoms, 24 k-points, bands at 1 k-point): 9 s on 4 vCPUs (AMD EPYC).", "HSE06 single point with band energies (10 atoms, 24 k-points, bands at 2 k-points): 20 s on 16 vCPUs (AMD EPYC).", "HSE06 single point, 5 runs (cell with vacuum): from 24 s (10 atoms, 9 k-points) to 2.8 min (40 atoms, 4 k-points) on 16 vCPUs, summing to 5.8 min.", "Together these used 8.6 vCPU-hours.", "These runs were for 5 cuts of its faces together."]}}